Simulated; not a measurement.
{"formula": "Mg2ZnN2", "space_group": "I4/mmm", "property": "Raman spectrum", "method": {"name": "harmonic modes at Γ, from force constants, Born charges and Raman tensors by perturbation theory in r²SCAN, with Placzek's formula for a powder's areas at 532 nm and 300 K, off resonance", "program": "The DFT code, with our own scripts for the modes, their symmetries and their areas", "known_error": "In our tests on 40 insulators, half of 110 measured Raman lines were met within 1.4%, and nine in ten within 7%; the line of largest area was the one that is measured strongest in 8 of 10 crystals (whose spectra we took from memory), and no efficiency was set against a measured one."}, "notes": ["Strongest means of largest area. Widths aren't calculated, and a narrow line may stand taller.", "Only a few kinds of bond are examined in naming a mode's motion, so it may also stretch others."], "caution": "Some of these results are doubtful; see the notes after them.", "structure": {"cell": {"a": 3.128, "c": 12.132}, "sites": [["Mg", "4e", 0, 0, 0.3277], ["Zn", "2a", 0, 0, 0], ["N", "4e", 0, 0, 0.1504]], "relaxed_in": "r²SCAN", "starting_structure": "a calculated one, made by putting other elements into a structure from the Materials Project or the Crystallography Open Database and relaxing it with the learned potential PET-OMat"}, "values": {"lines_allowed_by_symmetry": 4, "strongest_line_cm-1": 739, "strongest_line_percent_of_area": 90, "strongest_line_efficiency_1e-9_per_cm_per_sr": 5000, "total_efficiency_1e-9_per_cm_per_sr": 5500, "lines": [{"frequency_cm-1": 231, "symmetry": "Eg", "area_percent_of_strongest": 2, "kinetic_energy_and_motion": "Mg 61%, N 39%"}, {"frequency_cm-1": 356, "symmetry": "A1g", "area_percent_of_strongest": 8, "kinetic_energy_and_motion": "Mg 100%"}, {"frequency_cm-1": 357, "symmetry": "Eg", "area_percent_of_strongest": 1, "kinetic_energy_and_motion": "N 61%, Mg 39%; turns ZnN₂ groups"}, {"frequency_cm-1": 739, "symmetry": "A1g", "area_percent_of_strongest": 100, "kinetic_energy_and_motion": "N 100%; stretches Zn–N symmetrically"}], "optical_modes_by_where_symmetry_allows_them": {"Raman": "2A1g + 2Eg", "infrared": "2A2u + 2Eu"}, "mean_electronic_permittivity": 6.22}, "ground_state": {"method": "r²SCAN", "program": "dft", "energy_above_hull_meV_per_atom": 62, "magnetic_order": "none"}, "notes_on_the_results": {"notes": ["In the vibration at 739 cm⁻¹, with the largest move of an atom taken as 0.1 Å, the first-order changes of length include +0.10 Å for Zn–N (1.82 Å long) and −0.10 to −0.01 Å for Mg–N (2.15 to 2.23 Å long, and changing most at 2.15).", "With a least direct gap of only 0.84 eV in r²SCAN, the Raman strengths are rough, and in our test a gap of 1.2 eV gave ZnO the wrong strongest line. They grow fast as a gap narrows, so any error in the gap shows in them, and a laser of 2.33 eV that is near the real gap, or above it, gives other strengths, by resonance.", "A separate calculation of its harmonic spectrum, by frozen waves, found no imaginary mode at its own wavevectors.", "The remaining notes are on the crystal's structure and ground state.", "The crystal lies 62 meV per atom above another structure of this formula, one from our own calculations in space group I4/mmm too but with its atoms arranged differently.", "At its size, the gap in r²SCAN is typically 20 to 40% too narrow, by our tests, and can be under half the real one."]}, "run_times": {"this_property": ["r²SCAN DFPT Γ-point phonons, permittivity and Born charges with their ground state (5 atoms, 400 k-points, further k-points of its own for the field's response): 14 s on 16 vCPUs (AMD EPYC).", "r²SCAN DFPT Raman tensors and χ⁽²⁾ with their ground state (5 atoms, 144 k-points, 1,944-point k-mesh for the density and further k-points of its own for the field's response): 49 s on 16 vCPUs (AMD EPYC).", "Together these used 17 vCPU-minutes."]}}